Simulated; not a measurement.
{"formula": "CdInPSe", "space_group": "R3m", "property": "barrier to an ion's migration", "of": {"ion": "Se", "charge": -2, "mechanism": "vacancy", "path": "the easiest"}, "method": {"name": "r²SCAN+rVV10 in a supercell, on paths from nudged elastic bands in the learned potential PET-MAD", "program": "The DFT code, with UPET 0.3.1 and ASE 3.30 for the paths", "known_error": "For doubly charged ions in crystals without moments we have compared only four barriers with measurements, which plain r²SCAN missed by 0.1 to 0.3 eV, three of them too low."}, "caution": "The crystal's structure or ground state is in some doubt; see the notes after the results.", "structure": {"cell": {"a": 4.211, "c": 20.953}, "sites": [["Cd", "3a", 0, 0, 0], ["In", "3a", 0, 0, 0.4903], ["P", "3a", 0, 0, 0.1207], ["Se", "3a", 0, 0, 0.6165]], "relaxed_in": "r²SCAN+rVV10", "starting_structure": "a calculated one, made by putting other elements into a structure from the Materials Project or the Crystallography Open Database and relaxing it with the learned potential PET-OMat"}, "values": {"barrier_eV": null}, "ground_state": {"method": "r²SCAN+rVV10", "program": "dft", "energy_above_hull_meV_per_atom": 18, "magnetic_order": "none"}, "notes_on_the_results": {"notes": ["No barrier is given, since with the charge of Se as a simple ion, the vacancy's supercell has no gap left, so either that isn't its charge or the supercell is too small.", "The search ran in the learned potential PET-MAD, in a supercell of 64 atoms that repeats every 12.0 Å, with the crystal's lattice held. The vacancy is made by removing Se²⁻, against a uniform background charge.", "Energies are counted from the vacancy's lowest form, and the potential's values, in the same supercell, are in brackets. Those values and all of the potential's other figures below come from structures that the potential relaxed and DFT didn't. The hop calculated in r²SCAN+rVV10 is one of 4.21 Å along a, with its saddle at −0.22 eV (2.04).", "The potential's own energies, on structures that it relaxed and DFT didn't, give 2.04 eV in this supercell. Taken as they stand, DFT's give a path in the ab plane at 0.22 eV above the saddle that has sunk lowest. That figure fails a check, so it may be far off, and doesn't count as a value.", "In the supercell the potential has 2.04 eV for the saddle that limits its own easiest path, and on the same structures, with no atom moved, a second potential, PET-OMat, has 1.85 eV.", "The remaining notes are on the crystal's structure and ground state.", "At its size, the gap in r²SCAN+rVV10 is typically 20 to 40% too narrow, by our tests, and can be under half the real one."]}, "run_times": {"this_property": ["The learned potential PET-MAD, relaxations and nudged elastic bands for a vacancy's hops, then single points of the smaller cell in PET-OMat (63 atoms, at least 1 path, minima and saddles relaxed again with 255 atoms): 2.3 min on 16 vCPUs (AMD EPYC).", "The learned potential PET-MAD, finite-difference Hessian to precondition DFT's steps, 2 runs (63 atoms): 53 to 54 s each on 4 vCPUs (AMD EPYC).", "r²SCAN+rVV10 single point, 4 runs (63 atoms, 4 k-points, charged cell): 14 to 26 s each on 16 vCPUs (AMD EPYC), summing to 78 s.", "Together these used 65 vCPU-minutes."]}}